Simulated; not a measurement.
{"formula": "BaPt2Ga", "space_group": "R-3m", "property": "optical response and colour of a metal", "method": {"name": "r²SCAN", "program": "dft", "known_error": "In our tests on 21 metals, its reflectance near 633 nm missed the measured one by 4 percentage points in the median, but by 19 to 28 in copper, TiN and AuAl₂, and in an earlier test by 38 in VN."}, "notes": ["The spectrum is that of independent particles, without local fields or spin–orbit coupling. The free electrons' damping isn't calculated, but taken as 0.1 eV. The transitions between bands are smeared by 0.1 eV, and their lifetimes, which would smooth peaks and dips, are left out.", "A reflectance is a flat surface's at normal incidence, and the colour is that of its mirror reflection in daylight. They and ε are means over polarisations. The film is free-standing and has that mean ε, and the sunlight is AM1.5G. The sphere is far smaller than the wavelength, and a value for a range is a mean over photon energy. The dip is the lowest clear local minimum from 390 to 750 nm, and its place is only rough.", "The lowest plasmon is taken as the first energy at which ε₁ rises through zero with an ε₂ under 2, or under 5 if that zero is sharp. The strongest peak of energy loss can lie far higher. Over 8 eV ε₁ often grazes zero, so the plasmon can be many eV wide, and another zero could have counted. Its energy hasn't been tested against measurement."], "structure": {"cell": {"a": 4.41, "c": 16.892}, "sites": [["Ba", "3a", 0, 0, 0], ["Pt", "6c", 0, 0, 0.1966], ["Ga", "3b", 0, 0, 0.5]], "relaxed_in": "r²SCAN", "starting_structure": "a calculated one from the Alexandria database"}, "values": {"unscreened_plasma_energy_of_free_electrons_eV": 4.9, "least_unscreened_plasma_energy_over_polarisations_eV": 2.26, "polarisation_of_plasmon_and_onset": "across c", "lowest_plasmon_eV": 10.49, "interband_onset_eV": null, "reflectance_percent": {"450 nm": 42, "550 nm": 51, "633 nm": 54, "650 nm": 56}, "permittivity_at_633_nm": {"ε1": -4.3, "ε2": 9.7}, "dip_in_reflectance": {"wavelength_nm": 430, "reflectance_percent": 40}, "interband_ε2": {"0.5 eV": 56, "0.75 eV": 40, "1 eV": 24, "1.25 eV": 12, "1.5 eV": 13, "2 eV": 9.5, "3 eV": 8.2, "5 eV": 5.3}, "plasmonic_quality_−ε1/ε2_at_633_nm": 0.44, "colour_CIELAB": {"L*": 76, "a*": -2, "b*": 8, "C*": 8}, "sunlight_absorbed_by_an_opaque_piece_percent": 41, "daylight_through_a_10_nm_film_percent": 41, "width_of_hyperbolic_range_eV": 0.35, "absorption_of_a_small_sphere_in_water_um2_per_um3": {"400 to 700 nm": 23, "700 to 1350 nm": 4.8}, "mean_interband_ε2_from_800_to_2500_nm": 27}, "ground_state": {"method": "r²SCAN", "program": "dft", "energy_above_hull_meV_per_atom": 57, "magnetic_order": "none"}, "notes_on_the_results": {"notes": ["The free electrons' plasma energy is 4.90 eV (5.8 across c and 2.3 along c). The plasmon is given for light polarised across c, where the crystal conducts best. That polarisation's ε₁ first rises through zero at 6.54 eV, but with an ε₂ of 2.6 that is too damped to count as a plasmon. With such a loss a zero counts only if its width is under a fifth of its energy, and this one's width is 2.04 eV. The lowest zero that is sharp, or has little loss, is the plasmon at 10.49 eV.", "For light polarised across c, the ε₂ of the transitions between bands is already over 1 at 0.3 eV, the lowest energy that is looked at, so no onset is given. A clear window, in which it stays under 1 just above the plasmon, is looked for only where the plasmon lies under 5 eV.", "At 633 nm, by axis, ε is −8.4 + 10i across c and 3.8 + 8.4i along c. Depending on the polarisation, it reflects 64% across c and 33% along c, a contrast of 30 points by the unrounded values.", "The absorption of a small sphere of it in water has no strong, clear peak between 0.5 and 5 eV, but rises to 78 μm² per μm³ by 5 eV. The sphere's plasmon needs ε₁ near −3.5 and a small ε₂.", "From 1.04 eV to 1.39 eV the crystal is hyperbolic: ε₁ is negative for one polarisation and positive for another, and in both larger in size than ε₂. The loss matters least at 1.20 eV, where ε is −36 + 18i across c and 11 + 6.7i along c. Its lower end is set by the positive ε₁, and just beyond it ε is 7.0 + 7.0i along c. Its upper end is set by the positive ε₁, and just beyond it ε is 13 + 13i along c."]}, "run_times": {"this_property": ["r²SCAN single point with independent-particle optics (4 atoms, 700 k-points, 175-point k-mesh for the optics, 73 bands, k·p interpolation between the k-points): 20 s on 4 vCPUs (AMD EPYC)."]}}